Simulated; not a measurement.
{"formula": "GaAl7N8", "space_group": "Cm", "property": "point defect", "of": {"defect": "Mg on Ga's site"}, "method": {"name": "DD-RSH-CAM supercell at one k-point, with the atoms relaxed from where r²SCAN left them after a search in PBEsol, and corrected for its size, with r²SCAN's changes of energy in a larger supercell of 128 atoms", "program": "VASP 6.6.1, with our DFT code for the band gap and the permittivities, and pydefect 0.10.1 for the correction", "known_error": "Four deep acceptors' levels were 0.4 to 1.2 eV deeper than measured; those tests had no larger supercell and no relaxation in the hybrid."}, "notes": ["Charges from +1 to −1 were calculated, in a supercell of 64 atoms whose images lie 9.6 Å apart. There, at one mean-value k-point, away from Γ, VASP relaxed 14 defect structures with PBEsol, and then, with r²SCAN, the best at each charge that the defect held. A relaxation stops, often at its first step in the second functional, once it is predicted to gain under 4 meV more in the first or 8 meV in the second, and that gain is counted. One that runs out of steps may have up to 50 meV left. The size correction (after Kumagai and Oba) uses a static permittivity of 7.9 to 9.2 by axis.", "Only the nearest neighbours are listed, so longer bonds may be left out.", "The remaining notes are on the crystal's structure and ground state.", "The gap in r²SCAN is typically 20 to 30% too narrow, by our tests."], "values": {"host_band_gap_eV": 6.05, "stable_charges": [0, -1], "further_charges_may_be_stable": true, "transition_levels": [{"charges": "0/-1", "above_valence_band_eV": 1.31, "below_conduction_band_eV": 4.74}], "capture_of_a_carrier": {"charge_before": 0, "captures": "electron", "zero_phonon_line_eV": 4.74, "relaxation_energy_eV": 0.89, "mean_phonon_energy_meV": 74, "huang_rhys_factor": 12.0, "classical_barrier_to_nonradiative_capture_eV": 4.19, "emission_peak_if_radiative_eV": 3.85, "emission_width_at_300_K_eV": 0.64}}, "structure": {"cell": {"a": 10.018, "b": 6.231, "c": 7.364, "beta": 132.88}, "sites": [["Ga", "2a", 0, 0, 0], ["Al", "2a", 0.0854, 0, 0.6667], ["Al", "2a", 0.5012, 0, 0.0005], ["Al", "2a", 0.5827, 0, 0.666], ["Al", "4b", 0.2511, 0.2502, 0.5007], ["Al", "4b", 0.3348, 0.2494, 0.1681], ["N", "2a", 0.3109, 0, 0.0007], ["N", "2a", 0.3929, 0, 0.6667], ["N", "2a", 0.8053, 0, 1], ["N", "2a", 0.8928, 0, 0.6602], ["N", "4b", 0.0613, 0.2506, 0.5007], ["N", "4b", 0.1471, 0.2547, 0.1709]], "relaxed_in": "r²SCAN", "starting_structure": "an ordered model of a disordered alloy, made by putting other elements into a structure from the Materials Project or the Crystallography Open Database and relaxing it with the learned potential PET-OMat"}, "ground_state": {"method": "r²SCAN", "program": "our DFT code", "energy_above_hull_meV_per_atom": 3, "magnetic_order": "none"}, "notes_on_the_results": {"notes": ["VASP then relaxed the perfect cell and two of the defect's structures in DD-RSH-CAM, on the same lattice. The perfect cell's atoms moved by up to 0.01 Å, which gained 0.01 eV, and the defect's structures were given the same moves beforehand. The valence-band top is the perfect cell's highest level, moved by r²SCAN's step from its k-point to the true top, and the gap of 6.1 eV is DD-RSH-CAM's by our DFT code. DD-RSH-CAM's share of exact exchange falls from 100% at short range to 23% at long range, which is the inverse of the crystal's electronic permittivity, and is half way between at 0.3 Å.", "With r²SCAN, VASP also relaxed the states that are stable or nearly so in a larger supercell, of 128 atoms whose images lie 11.8 Å apart, and corrected them likewise. That changed their energies by +0.02 eV at 0 and +0.01 eV at −1. DD-RSH-CAM wasn't run in that cell, and its energies at those charges are given the same changes.", "As the Fermi level rises through the gap, the defect's charge goes from 0 to −1. (0/−1) lies 1.31 eV above the valence-band top and 4.74 eV below the conduction-band bottom. No positive state was found to be stable in the gap (but no starting structure put a second hole into the first one's distortion).", "Counting from the valence-band top, the study from r²SCAN's energies, in HSE06's gap of 5.2 eV, has (0/−1) at 1.03 eV. That puts (0/−1) 4.20 eV below HSE06's conduction-band bottom. That study's energy at a charge of 0 isn't plain r²SCAN's, whose self-interaction tends to spread a carrier. The trapped hole's energy is taken from its orbital, as calculated in the same structure without that carrier.", "At a charge of −1, it has 4 N at 2.02 to 2.05 Å, where Ga had 4 N at 1.93 Å. At a charge of 0, with one unpaired electron and 66% of the atoms' spin on one N, it has 4 N at 1.98 to 2.26 Å, where Ga had 4 N at 1.93 Å.", "The defect's own relaxation in DD-RSH-CAM gained 0.04 eV at 0 and 0.01 eV at −1. With self-interaction taken out, the study in r²SCAN traps a hole 1.03 eV from the valence-band top, at a charge of 0. Methods can differ by half an eV or more on such a carrier, even on one structure.", "At a charge of 0 the defect can capture an electron from the conduction-band bottom, which frees 4.74 eV. The atoms then move, by 1.2 amu^½ Å in mass-weighted distance, and give 0.89 eV to phonons, so the emission peaks at 3.85 eV. Of that relaxation, 0.22 eV is the correction for the cell's size, mostly for the ions' polarisation beyond it. The motion and its forces are only those within the cell. By the forces that set off that motion, the phonons' mean energy is 74 meV, and so the Huang–Rhys factor is 12. That makes the band 0.60 eV wide at half its height in the cold, and 0.64 eV at 300 K. The two states' parabolas cross 4.2 eV up, which is the classical barrier to capture without light. Any error in DD-RSH-CAM's gap passes into these energies. Stiff modes rule the phonons' mean energy, so the Huang–Rhys factor is a lower bound. This hybrid's light wasn't checked against measurement."]}, "run_times": {"this_property": ["Our DFT code, r²SCAN DFPT permittivity and Born charges with their ground state (16 atoms, 63 k-points, 63-point k-mesh for the density and further k-points of its own for the field's response): 26 s on 4 vCPUs (Intel Xeon 6975P-C).", "Our DFT code, RPA@r²SCAN dielectric matrix at one q-point with its ground state (16 atoms, 4 k-points, 703 empty bands, 150 eV screening cutoff): 12 s on 16 vCPUs (AMD EPYC).", "Our DFT code, DD-RSH-CAM single point (16 atoms, 32 k-points): 19 s on 16 vCPUs (AMD EPYC 9R45).", "Our DFT code, r²SCAN single point (16 atoms, 63 k-points): 11 s on 4 vCPUs (Intel Xeon Platinum 8259CL).", "Our DFT code, HSE06 single point (16 atoms, 32 k-points): 27 s on 16 vCPUs (Intel Xeon).", "Our DFT code, r²SCAN single point with band energies (16 atoms, 108 k-points, bands at 4 k-points): 22 s on 4 vCPUs (Intel Xeon Platinum 8259CL).", "Our DFT code, r²SCAN DFPT Γ-point phonons, permittivity and Born charges with their ground state (16 atoms, 63 k-points, 63-point k-mesh for the density and further k-points of its own for the field's response): 81 s on 4 vCPUs (Intel Xeon 6975P-C).", "pydefect, finite-size charge corrections, 21 runs: 1 to 3 s each on 4 vCPUs (AMD EPYC), summing to 40 s.", "Its runs, timed or not, include those on the perfect crystal, and the semilocal search for the defect's structures."]}}